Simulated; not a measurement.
{"formula": "Cu2InCl6", "space_group": "C2/c", "property": "Bader charges", "method": {"name": "r²SCAN+U+rVV10 (U = 3 eV on Cu), with Bader's analysis of the density", "program": "our DFT code", "known_error": "In our tests on over 100 crystals, our DFT code's and VASP's mean charges of an element differed by 0.01 e in the median, and by about 0.3 e at most, in perchlorates, where our DFT code's match a calculation with all the electrons."}, "notes": ["Sites are numbered by element in the order of the structure's list, and are given only where an element's atoms differ by 0.05 e or more.", "A Bader charge is not an oxidation state: in a salt it's usually smaller, and in an alloy it also counts how the atoms share the space.", "Our own script averages the atoms' charges, and gives any maximum of the density on a bond between two like atoms of a non-metal or metalloid to those atoms.", "Electrons between the atoms, as in an electride, count as an atom's unless the density has a maximum there.", "The remaining notes are on the crystal's structure and ground state.", "r²SCAN+U+rVV10 can choose the wrong magnetic order, or give one to a crystal that really has none."], "caution": "The crystal's structure or ground state is in some doubt; see the notes after the results.", "values": {"mean_charges_e": {"Cu": 0.8, "In": 1.74, "Cl": -0.56}, "charges_of_unlike_sites_e": {"Cl1": -0.6, "Cl2": -0.55, "Cl3": -0.53}, "mean_basin_volumes_Å3": {"Cu": 13.8, "In": 13.7, "Cl": 28.0}}, "structure": {"cell": {"a": 12.131, "b": 11.336, "c": 6.216, "beta": 101.69}, "sites": [["Cu", "8f", 0.1249, 0.0786, 0.2518], ["In", "4e", 0, 0.4049, 0.25], ["Cl", "8f", 0.1204, 0.4278, 0.6297], ["Cl", "8f", 0.1307, 0.2616, 0.1301], ["Cl", "8f", 0.1187, 0.0966, 0.606]], "relaxed_in": "r²SCAN+U+rVV10 (U = 3 eV on Cu)", "starting_structure": "a calculated one from the Alexandria database"}, "ground_state": {"method": "r²SCAN+U+rVV10", "program": "our DFT code", "energy_above_hull_meV_per_atom": 62, "magnetic_order": "ferromagnetic", "kind_of_order_is_decided_in_this_method": false}, "notes_on_the_results": {"notes": ["The remaining notes are on the crystal's structure and ground state.", "The magnetic order is undecided, since the lowest states are too close to rank with confidence.", "The crystal comes out as a metal with its U, which suits insulators: a U favours moments, and an order of charges or orbitals that would open a gap can be missed."]}, "run_times": {"this_property": ["Our DFT code, r²SCAN+U+rVV10 single point with Bader charges (18 atoms, 96 k-points, spin-polarised): 79 s on 16 vCPUs (Intel Xeon)."]}}